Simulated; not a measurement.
{"formula": "ZnGeAs2", "space_group": "I-42d", "property": "sound speeds, the Debye temperature, and rough estimates of the thermal conductivity", "method": {"name": "Christoffel's equation for sound, starting from the crystal as relaxed in LDA", "program": "dft", "run_in": "LDA", "by_quantity": ["Debye temperature, longitudinal speed of sound, transverse speed of sound: LDA, from the elastic constants"], "in_general": "The elastic constants, from strained cells in the ground state's own method, give the speeds and the Debye temperature. Cahill's model gives the conductivity of a glass, and Slack's formula a rough one for the crystal, with no scattering calculated and the anharmonicity guessed from Poisson's ratio. In our test on 51 measured crystals, with r²SCAN's elastic constants, Slack's was typically off by a factor of 2.6, either way. The ground state's own program gives the stresses. Our own scripts fit the elastic constants to them, and apply the published formulas."}, "values": {"longitudinal_sound_speed_of_a_polycrystal_in_km/s": 4.87, "shear_sound_speed_of_a_polycrystal_in_km/s": 2.79, "Debye_mean_of_the_sound_speeds_in_km/s": 3.07, "highest_sound_speed_in_any_direction_in_km/s": 5.18, "lowest_sound_speed_in_any_direction_in_km/s": 2.29, "acoustic_impedance_of_a_polycrystal_in_MRayl": 26.8, "Debye_temperature_from_the_elastic_constants_in_K": 328, "least_lattice_thermal_conductivity_at_300_K_by_Cahill's_model_in_W/(m_K)": 0.69, "lattice_thermal_conductivity_at_300_K_by_Slack's_formula_in_W/(m_K)": 8.1}, "structure": {"cell": {"a": 5.596, "c": 11.085}, "sites": [["Zn", "4a", 0, 0, 0], ["Ge", "4b", 0, 0, 0.5], ["As", "8d", 0.2475, 0.25, 0.125]], "relaxed_in": "LDA", "starting_structure": "a measured one from the Crystallography Open Database"}, "notes_on_the_results": {"notes": ["Sound, from the elastic constants by the DFT code's LDA: in a polycrystal 4.87 km/s lengthwise and 2.79 in shear, from a bulk modulus of 73.6 GPa, a shear modulus of 42.9 GPa and a density of 5.51 g/cm³. Its acoustic impedance is 26.8 MRayl.", "The three waves' speeds in km/s are 4.52, 3.19 and 3.17 along a; 4.51, 3.19 and 3.19 along c. Over all directions they range from 2.29 to 5.18.", "Debye temperature: 328 K, from a mean speed of 3.07 km/s, which is over the single crystal's directions and weights the slowest waves most.", "Cahill's model gives 0.69 W/(m K) at 300 K for the conductivity that its lattice would have as a glass, which is roughly the least that it could have.", "Slack's formula gives 8.1 W/(m K) at 300 K, for 8 atoms in the primitive cell and a Grüneisen parameter of 1.53, which is only guessed from Poisson's ratio, 0.26. No scattering of phonons was calculated."]}, "run_times": {"this_calculation": ["LDA relaxation in a fixed cell for the elastic constants, 4 runs (8 atoms, 12×12×12 k-mesh, 5 steps): 64 s to 4.5 min each on 16 vCPUs (Intel Xeon), summing to 11 min."]}}